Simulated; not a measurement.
{"formula": "V2W2Mo3", "space_group": "C2/m", "property": "surface energy and work function", "of": {"face": "(0 1 0)", "termination": "V2W2Mo3, with V2W2Mo3 at 2.20 Å beneath it as cut"}, "method": {"name": "r²SCAN on a slab", "program": "dft", "known_error": "In our r²SCAN tests, work functions were 0.2 eV too low on average and up to 0.7 (37 faces of 16 crystals), and five elements' mean surface energies within 21% of measurement; compounds' are untested."}, "notes": ["The surface stress is rough: in our test on one face of a metal, it went from 0.8 to 1.9 N/m with the mesh and the thickness.", "The cut breaks 25.1 W–Mo (2.69 to 3.12 Å), 16.8 V–Mo (2.68 to 3.12 Å), 8.4 V–W (3.09 Å), 4.2 Mo–Mo (3.10 Å) and 4.2 V–V (2.70 Å) bonds per nm², for the two new faces together.", "The slab is bare and stoichiometric. A learned potential (PET-OMat) chose its cut and starting positions, from which r²SCAN relaxed it. A reconstruction may have been missed, and no other thickness was tried.", "The values leave out spin–orbit coupling."], "values": {"surface_energy_J_per_m2": 3.18, "work_function_eV": 4.69, "tensile_surface_stress_averaged_over_directions_N_per_m": 3.8, "outer_atoms_move_out_from_slab_middle_A": {"Mo": -0.06, "V": -0.11, "W": -0.06}}, "structure": {"cell": {"a": 9.312, "b": 4.404, "c": 5.15, "beta": 95.69}, "sites": [["V", "4i", 0.2844, 0, 0.1439], ["W", "4i", 0.4271, 0, 0.7165], ["Mo", "2a", 0, 0, 0], ["Mo", "4i", 0.1442, 0, 0.5754]], "relaxed_in": "r²SCAN", "starting_structure": "a calculated one from the Alexandria database", "slab": {"atoms": 35, "thickness_A": 11.0, "surface_cell": {"a": 5.15, "b": 9.31, "gamma": 95.7}}}, "ground_state": {"method": "r²SCAN", "program": "dft", "energy_above_hull_meV_per_atom": 12, "magnetic_order": "none"}, "run_times": {"this_property": ["The learned potential PET-OMat, first guess at the structure, which DFT may not use (7 atoms): 7 s on 4 vCPUs (AMD EPYC).", "The learned potential PET-OMat, screening and relaxations of candidate slabs, 3 runs (at most 112 atoms): from 32 s (1 face) to 1.8 min (16 faces) on 16 vCPUs (AMD EPYC), summing to 3.0 min.", "r²SCAN relaxation in a fixed cell, 4 runs (cell with vacuum): from 33 s (35 atoms, 28 k-points, 5 steps) to 90 s (42 atoms, 35 k-points, 6 steps) on 16 vCPUs (Intel Xeon), summing to 4.3 min.", "r²SCAN single point, 8 runs: from 21 s (7 atoms, 1,980 k-points) to 2.4 min (42 atoms, 77 k-points, cell with vacuum) on 16 vCPUs (Intel Xeon), summing to 8.2 min.", "Together these used 4.1 vCPU-hours.", "These runs were for 4 cuts of its faces together."]}}